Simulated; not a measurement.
{"material": "amorphous Al₃₉Si₃₁Hf₂₁Zr₉ oxynitride with 44% N", "nominal_atomic_percent": {"Al": 15.73, "Hf": 8.47, "N": 26.25, "O": 33.41, "Si": 12.5, "Zr": 3.63}, "how_its_cells_were_made": "The learned potential PET-MAD-S 1.6 cooled 6 melts of about 99 atoms (starting temperature 3900 to 4400 K) at 85 to 97 K/ps, with its pressure corrected to DFT's, to 45% of their starting temperature, and then to 300 K in a few ps. VASP, in r²SCAN+rVV10 without spin, then relaxed each glass's atoms and volume at 0 K. Springs kept the hot anions from pairing. So fast a quench leaves more disorder than a real glass has, and the composition may really crystallise or unmix.", "cells": 6, "density": {"method": "The volume that VASP's r²SCAN+rVV10 gave after the learned potential's quench.", "known_error": "It was 4% from the measured density (root mean square) in 45 oxide glasses and dense films.", "g_per_cm3": 4.91}, "thermal_conductivity": {"method": "Calculated by the harmonic theory of Allen and Feldman, in r²SCAN+rVV10 without spin, by our plane-wave PAW DFT code. That relaxed each cell's atoms again at its volume, to 0.003 eV/Å, and found its force constants by perturbation theory, at 500 eV and Γ. They were interpolated to 4×4×4 wavevectors, with the long-ranged forces of the Born charges. A mode's diffusivity sums its couplings to the others by the heat flux, and we gave that sum's delta function a Gaussian's standard deviation of 1.5 meV, which is four spacings of the lower half of the modes. The modes have Bose–Einstein statistics, and the structure is frozen at every temperature. Anharmonicity, the long free paths of sound waves, any electrons' heat and a film's interfaces are left out.", "known_error": "It usually reads low, and it failed its check on films. For about 55 bulk oxide glasses at room temperature, it gave a median 0.8 of the measured value, and 0.65 to 1.1 for eight in ten. About a quarter of those were measured as diffusivities, which we multiplied by our own heat capacities. For 19 oxide and nitride films the median was 0.8 too, but that range was 0.5 to 1.6, and it predicted the changes between one laboratory's films no better than assuming none. In–Zn and In–Ga–Zn oxides read 0.45 to 0.75, and no oxide of Hf or Zr could be checked. Other temperatures are nearly unchecked, and the cold values can be much lower still, as Si₃N₄'s was at 100 K.", "numerical_tests": "In tests on three to fourteen oxide cells each, other k-points, a higher cutoff or HSE06 moved the value at 300 K by under 2%. Twice the atoms moved Al₂O₃'s by 2%, and SiO₂'s by −1 ± 8%. VASP's force constants, with our own sum, agreed within 3% in two cells.", "at_300_k_w_per_m_k": 0.897, "its_standard_error_over_the_cells": 0.009, "by_cell_at_300_k_w_per_m_k": {"1": 0.902, "2": 0.917, "3": 0.898, "4": 0.861, "5": 0.882, "6": 0.923}, "thermal_diffusivity_at_300_k_mm2_per_s": 0.396, "by_temperature_w_per_m_k": {"100 K": 0.364, "150 K": 0.554, "200 K": 0.702, "250 K": 0.813, "300 K": 0.897, "400 K": 1.01, "500 K": 1.07, "600 K": 1.11}}, "minimum_thermal_conductivity": {"method": "Cahill and Pohl's formula, for comparison, with the speeds of sound from Voigt's averages of VASP's r²SCAN+rVV10 elastic constants. For those a learned potential proposed how the ions follow a strain.", "known_error": "For about 75 oxides and nitrides, the value at 300 K was a median 1.0 times the measured one, and 0.7 to 1.6 for eight in ten. Such cells' Young's moduli average about a fifth under the measured ones, so the speeds are probably a tenth low.", "longitudinal_and_transverse_speeds_km_per_s": [6.55, 3.61], "at_300_k_w_per_m_k": 1.2, "at_high_temperature_w_per_m_k": 1.5}, "thermodynamics": {"method": "Our harmonic sums over the same r²SCAN+rVV10 modes of our DFT code, at constant volume.", "known_error": "They weren't checked against measurements. They leave out anharmonicity, expansion, the glass transition and the configurational entropy.", "heat_capacity_j_per_g_k": {"100 K": 0.153, "150 K": 0.251, "200 K": 0.336, "250 K": 0.405, "300 K": 0.461, "400 K": 0.54, "500 K": 0.589, "600 K": 0.62}, "vibrational_entropy_at_300_k_j_per_k_and_mole_of_atoms": 14.7, "zero_point_energy_mev_per_atom": 89.9}, "vibrations": {"method": "Our sums over the same harmonic r²SCAN+rVV10 modes and Allen–Feldman diffusivities of our DFT code, with the cells pooled. A participation ratio is 1 where all atoms share a mode's energy equally.", "known_error": "They weren't checked against measurements. In four cells of various glasses, VASP's wavenumbers agreed within about 5 cm⁻¹ (root mean square). So small a cell describes the lowest band poorly, and overstates a localised mode's participation ratio.", "columns": ["per cent of the modes", "their mean diffusivity in mm²/s", "per cent of the conductivity at 300 K", "their mean participation ratio at Γ", "per cent of the infrared intensity at Γ, by the Born charges of every cell"], "by_wavenumber_per_cm": {"0 to 100": [4.7, 0.694, 12.6, 0.12, 0.4], "100 to 200": [12.7, 0.435, 20.5, 0.28, 2.7], "200 to 300": [13.8, 0.449, 21.4, 0.43, 5.0], "300 to 400": [13.2, 0.408, 16.6, 0.43, 7.8], "400 to 500": [12.0, 0.361, 11.6, 0.4, 12.2], "500 to 600": [11.2, 0.311, 7.8, 0.35, 14.3], "600 to 700": [8.4, 0.27, 4.2, 0.29, 14.4], "700 to 800": [7.8, 0.228, 2.6, 0.24, 14.3], "800 to 900": [6.7, 0.207, 1.6, 0.17, 12.5], "900 to 1000": [5.3, 0.189, 0.9, 0.13, 8.4], "1000 to 1100": [3.4, 0.141, 0.3, 0.06, 6.0], "1100 to 1200": [0.9, 0.094, 0.0, 0.03, 2.0]}}, "dielectric_response": {"method": "Perturbation theory in r²SCAN+rVV10 by our DFT code, on a shifted 2×2×2 mesh, with the ions' part from the harmonic modes at Γ. One soft mode can dominate that part in a cell, so these are medians over every cell.", "known_error": "These weren't themselves checked against measurements. In 356 oxide cells both constants were a median 2% above those of a method in VASP, whose static constant erred by about 25% against measured oxides. That one was 1.6 to 1.8 times too high for five of nine films with much La or Zr, and only 0.4 to 0.6 of the four highest measured constants, those of Nb₂O₅, SrTa₂O₆, LaLuO₃ and a bismuth borate.", "electronic_dielectric_constant": 4.08, "static_dielectric_constant": 12.0, "mean_born_charges_e": {"Al": 2.85, "Hf": 4.46, "N": -2.54, "O": -2.17, "Si": 3.22, "Zr": 4.46}}, "run_times": ["r²SCAN+rVV10 relaxation, perturbation theory with a field and Allen–Feldman sums in our DFT code, 6 runs (97 to 102 atoms): 424 to 601 s each on 16 vCPUs (AMD EPYC)."]}